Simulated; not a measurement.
{"formula": "CaInCr2O8", "space_group": "I-4m2", "property": "relaxed structure and formation energy", "method": {"name": "r²SCAN+U (U = 1 eV on Cr)", "program": "dft", "known_error": "On oxides and halides with a U in our tests, it missed measured formation enthalpies by 0.03 eV per atom and volumes by 1% on average. Its competing phases and elements may have used any of our builds. Put on one zero, their energies agreed within 0.13 meV per atom in nine of ten, but about one magnetic run in fifty ended in another state."}, "notes": ["A learned potential took the relaxation's first steps, and DFT finished it. No distortion of lower symmetry was looked for, except any that an order of spins or orbitals brings, so the crystal may be unstable against one.", "The hull is built from a list of measured and predicted phases of these elements, in the same method. Most of those were relaxed by a learned potential and then loosely by DFT, which in a few left the potential's cell as it was.", "The energies of the metals with a U, and of O₂, F₂ and Cl₂, each have a shift that is fitted to measured formation enthalpies.", "A label such as Cr1 counts that element's sites, in the structure's order.", "The formation energy is relative to fcc Ca, tetragonal In, Cr's fitted energy and O₂'s fitted energy.", "Our list of phases has no other structure of this formula, so none was compared.", "Its gap is called direct or indirect in the zone of the magnetic cell, which is twice as large as the crystal's primitive cell and folds its bands.", "r²SCAN+U can choose the wrong magnetic order, or give one to a crystal that really has none."], "caution": "Some of these results are doubtful; see the notes after them.", "structure": {"cell": {"a": 7.122, "c": 6.114}, "sites": [["Ca", "2a", 0, 0, 0], ["In", "2c", 0, 0.5, 0.25], ["Cr", "2b", 0, 0, 0.5], ["Cr", "2d", 0, 0.5, 0.75], ["O", "8i", 0.1849, 0, 0.6613], ["O", "8i", 0.32, 0, 0.0715]], "relaxed_in": "r²SCAN+U (U = 1 eV on Cr)", "before_relaxation": {"source": "a calculated one from the Alexandria database", "space_group": "I-4m2", "cell": {"a": 7.28, "c": 6.158}, "sites": [["Ca", "2a", 0, 0, 0], ["In", "2c", 0, 0.5, 0.25], ["Cr", "2b", 0, 0, 0.5], ["Cr", "2d", 0, 0.5, 0.75], ["O", "8i", 0.1831, 0, 0.6625], ["O", "8i", 0.3204, 0, 0.0684]]}}, "values": {"formation_energy_eV_per_atom": -2.053, "energy_above_hull_meV_per_atom": 101, "band_gap_eV": 0.52, "gap_is_direct": false, "least_direct_gap_eV": 0.69, "density_g_per_cm3": 4.14, "volume_Å3_per_atom": 12.92, "magnetic_order": "antiferromagnetic", "kind_of_order_is_decided_in_this_method": true, "net_moment_μB_per_formula_unit": 0.0, "dimensions_of_bonding": 3, "is_polar": false, "nearest_neighbours_Å": {"Cr–O": 1.65, "In–O": 2.31, "Ca–O": 2.32}, "neighbours": {"Ca": "8 O (4 at 2.32 and 4 at 2.45 Å)", "In": "8 O (4 at 2.31 and 4 at 2.35 Å) [InO₈ triangular dodecahedron]", "Cr1": "4 O at 1.65 Å [CrO₄ tetrahedron]", "Cr2": "4 O at 1.68 Å [CrO₄ tetrahedron, angles 99 to 115°]", "O1": "1 Cr at 1.65 Å, 1 In at 2.31 Å and 1 Ca at 2.45 Å", "O2": "1 Cr at 1.68 Å, 1 Ca at 2.32 Å and 1 In at 2.35 Å"}, "shortest_distances_of_other_pairs_Å": {"Ca–Cr": 3.06, "In–Cr": 3.06, "Ca–In": 3.88, "Cr–Cr": 3.88}, "lowest_mixture_of_other_formulas": [{"formula": "CaCrO4", "space_group": "I4_1/amd", "share_of_atoms": 0.5, "formation_energy_eV_per_atom": -2.456, "structure_is_from": "the Materials Project"}, {"formula": "Cr5O12", "space_group": "Pbcn", "share_of_atoms": 0.283, "formation_energy_eV_per_atom": -1.84, "structure_is_from": "the Materials Project"}, {"formula": "In2O3", "space_group": "Ia-3", "share_of_atoms": 0.208, "formation_energy_eV_per_atom": -1.94, "structure_is_from": "the Materials Project"}, {"formula": "O2", "share_of_atoms": 0.008}], "energy_above_that_mixture_meV_per_atom": 101}, "notes_on_the_results": {"notes": ["Through its 8 O, Ca shares edges with 4 In and 2 Cr, and corners with 4 Cr. Through its 8 O, In shares edges with 4 Ca and 2 Cr, and corners with 4 Cr. Through its 4 O, Cr1 shares edges with 2 Ca, and corners with 4 In. Through its 4 O, Cr2 shares edges with 2 In, and corners with 4 Ca.", "Occupations of the d shells' natural orbitals, out of 1 for each spin, with U = 1 eV on Cr: Cr1, majority 0.46, 0.44 × 3, 0.43 and minority 0.44 × 3, 0.42 × 2; Cr2, majority 0.87, 0.45, 0.42 × 2, 0.41 and minority 0.39 × 2, 0.35 × 2, 0.25.", "The electrons with a U may settle in several states, and this is the lowest that a search found in this cell.", "In our tests on oxides of tetravalent or pentavalent Cr, so narrow a gap in r²SCAN with a U was typically a quarter of HSE06's. So it may be several times too narrow, though the only one that we could set against measurement was too wide."]}, "run_times": {"relaxation_and_ground_state": ["The learned potential PET-OMat, first guess at the structure, which DFT may not use (12 atoms): 11 s on 4 vCPUs (Intel Xeon).", "r²SCAN+U single point, 14 runs: from 9 s (12 atoms, 192 k-points, light settings) to 32 s (12 atoms, 256 k-points, spin-polarised) on 4 vCPUs (AMD EPYC), summing to 4.3 min.", "r²SCAN+U single point, 12 runs (spin-polarised): from 13 s (24 atoms, 96 k-points, light settings) to 78 s (48 atoms, 144 k-points) on 16 vCPUs (AMD EPYC), summing to 5.9 min.", "r²SCAN+U search for the lowest filling of the orbitals, 2 runs (spin-polarised, light settings): 15 s (24 atoms, 9 k-points) and 45 s (12 atoms, 3×3×3 k-mesh) on 4 vCPUs (AMD EPYC).", "r²SCAN+U relaxation, 2 runs (12 atoms): 13 s (256 k-points, 7 steps) and 14 s (5×5×5 k-mesh, spin-polarised, 6 steps) on 16 vCPUs (AMD EPYC).", "r²SCAN+U single point with band energies, 2 runs (24 atoms, 288 k-points, spin-polarised): 78 s (bands at 16 k-points) and 95 s (bands at 155 k-points) on 16 vCPUs.", "Together these used 2.8 vCPU-hours."]}}